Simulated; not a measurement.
{"formula": "TaCr4Al", "space_group": "F-43m", "property": "band gap", "method": {"name": "HSE06, without phonons or spin–orbit coupling", "program": "dft", "known_error": "In our tests HSE06 closed several narrow gaps, of up to 0.3 eV, and an optical one of 0.75 eV. A zero can also be false where the real crystal has a lower symmetry."}, "notes": ["The remaining notes are on the crystal's structure and ground state.", "r²SCAN puts the magnetic metals Cr, Fe and Co too low in energy beside many of their compounds, so one that has been made can seem unstable, most of all where that element is among its competing phases."], "values": {"band_gap_eV": 0.0, "band_gap_with_spin_orbit_eV": null}, "structure": {"cell": {"a": 6.795}, "sites": [["Ta", "4a", 0, 0, 0], ["Cr", "16e", 0.6239, 0.6239, 0.6239], ["Al", "4c", 0.25, 0.25, 0.25]], "relaxed_in": "r²SCAN", "starting_structure": "a calculated one from the Alexandria database"}, "ground_state": {"method": "r²SCAN", "program": "dft", "energy_above_hull_meV_per_atom": 192, "band_gap_eV": 0.0, "band_gap_with_spin_orbit_eV": 0.0, "magnetic_order": "none"}, "notes_on_the_results": {"notes": ["HSE06 with spin–orbit coupling wasn't run, since so plain a metal would have no gap with it either."]}, "run_times": {"this_property": ["HSE06 single point with band energies (6 atoms, 6×6×6 k-mesh, bands at 2 k-points): 16 s on 16 vCPUs (AMD EPYC)."]}}